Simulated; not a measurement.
{"formula": "GeTe", "space_group": "R3m", "property": "the elastic constants, and the bulk, shear and Young's moduli", "method": {"name": "small strains, starting from the crystal as relaxed in r²SCAN", "program": "VASP 6.6.1", "run_in": "r²SCAN", "as_run": ["VASP strained the relaxed crystal, in r²SCAN."], "by_quantity": ["bulk modulus: r²SCAN, Hill's mean"], "in_general": "The cell is strained slightly along each independent direction, its atoms are relaxed, and the elastic constants are read from the stresses, in the ground state's own method and magnetic order. The moduli are Hill's means for a dense polycrystal at 0 K. They say how a perfect crystal gives at first, and nothing of when it yields or breaks. Our DFT code, VASP or ABINIT gives the forces and stresses, and our own scripts fit the constants to them. Outside our DFT code they also relax the atoms, and they correct VASP's stress for its cutoff."}, "notes": ["VASP strained the relaxed crystal, in r²SCAN."], "caution": "Some of these results are doubtful; see the notes after them.", "values": {"bulk_modulus_in_GPa": 32, "shear_modulus_in_GPa": 24, "Young's_modulus_in_GPa": 57}, "structure": {"cell": {"a": 4.189, "c": 11.04}, "sites": [["Ge", "3a", 0, 0, 0], ["Te", "3a", 0, 0, 0.4637]], "relaxed_in": "r²SCAN", "starting_structure": "a calculated one from the Materials Project"}, "notes_on_the_results": {"notes": ["Elastic constants in GPa (atoms relaxed under strains of about 1%, x along a and y in the plane of a and b): C₁₁ = 90.5, C₁₂ = 19.6, C₁₃ = 17.9, C₃₃ = 31.0, C₄₄ = 27.1, C₁₄ = −16.9.", "A polycrystal, by Hill's mean: bulk modulus 31.7 GPa, shear modulus 23.7 GPa, Young's modulus 56.9 GPa, Poisson's ratio 0.20. The crystal is so anisotropic that the mean is only a rough guide, since Reuss's and Voigt's bounds put the shear modulus between 19.0 and 28.4 GPa."]}, "run_times": {"this_calculation": ["The learned potential PET-OMat, finite-difference Hessian to precondition DFT's relaxation, 5 runs (2 atoms): 10 to 11 s each on 4 vCPUs (Intel Xeon), summing to 53 s.", "VASP, r²SCAN relaxation in a fixed cell for the elastic constants, 4 runs (2 atoms, 1,024 k-points): from 64 s (2 steps) to 2.6 min (3 steps) on 16 vCPUs, summing to 8.2 min.", "VASP, r²SCAN relaxation in a fixed cell for the elastic constants (2 atoms, 1,024 k-points, 2 steps): 90 s on 4 vCPUs (AMD EPYC).", "Together these used 2.3 vCPU-hours."]}}